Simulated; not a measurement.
{"formula": "Sc3RhAl3Sn2", "space_group": "P-62m", "property": "optical response and colour of a metal", "method": {"name": "r²SCAN", "program": "dft", "known_error": "In our tests on 21 metals, its reflectance near 633 nm missed the measured one by 4 percentage points in the median, but by 19 to 28 in copper, TiN and AuAl₂, and in an earlier test by 38 in VN."}, "notes": ["The spectrum is that of independent particles, without local fields or spin–orbit coupling. The free electrons' damping isn't calculated, but taken as 0.1 eV. The transitions between bands are smeared by 0.1 eV, and their lifetimes, which would smooth peaks and dips, are left out.", "A reflectance is a flat surface's at normal incidence, and the colour is that of its mirror reflection in daylight. They and ε are means over polarisations. The film is free-standing and has that mean ε, and the sunlight is AM1.5G. The sphere is far smaller than the wavelength, and a value for a range is a mean over photon energy. The dip is the lowest clear local minimum from 390 to 750 nm, and its place is only rough.", "The lowest plasmon is taken as the first energy at which ε₁ rises through zero with an ε₂ under 2, or under 5 if that zero is sharp. The strongest peak of energy loss can lie far higher. Over 8 eV ε₁ often grazes zero, so the plasmon can be many eV wide, and another zero could have counted. Its energy hasn't been tested against measurement."], "structure": {"cell": {"a": 6.972, "c": 4.158}, "sites": [["Sc", "3f", 0.3942, 0, 0], ["Rh", "1a", 0, 0, 0], ["Al", "3g", 0.775, 0, 0.5], ["Sn", "2d", "1/3", "2/3", 0.5]], "relaxed_in": "r²SCAN", "starting_structure": "a calculated one from the Open Quantum Materials Database"}, "values": {"unscreened_plasma_energy_of_free_electrons_eV": 2.95, "polarisation_of_plasmon_and_onset": "none, as they are those of the mean ε", "lowest_plasmon_eV": 15.08, "interband_onset_eV": null, "reflectance_percent": {"450 nm": 48, "550 nm": 47, "633 nm": 50, "650 nm": 52}, "permittivity_at_633_nm": {"ε1": 4.4, "ε2": 19}, "dip_in_reflectance": {"wavelength_nm": 580, "reflectance_percent": 44}, "interband_ε2": {"0.5 eV": 14, "0.75 eV": 14, "1 eV": 22, "1.25 eV": 19, "1.5 eV": 21, "2 eV": 17, "3 eV": 20, "5 eV": 9.4}, "colour_CIELAB": {"L*": 74, "a*": 0, "b*": -1, "C*": 1}, "sunlight_absorbed_by_an_opaque_piece_percent": 51, "daylight_through_a_10_nm_film_percent": 24, "width_of_hyperbolic_range_eV": 0.0, "absorption_of_a_small_sphere_in_water_um2_per_um3": {"400 to 700 nm": 11, "700 to 1350 nm": 4.1}, "mean_interband_ε2_from_800_to_2500_nm": 18}, "ground_state": {"method": "r²SCAN", "program": "dft", "energy_above_hull_meV_per_atom": 35, "magnetic_order": "none"}, "notes_on_the_results": {"notes": ["The free electrons' plasma energy is 2.95 eV (3.0 across c and 2.9 along c). The mean ε₁ first rises through zero at 0.60 eV, but with an ε₂ of 16 that is too damped to count as a plasmon. The lowest zero that is sharp, or has little loss, is the plasmon at 15.08 eV.", "Up to 8 eV, the mean ε₂ of the transitions between bands has a local peak of 24 at 1.8 eV. It is already over 1 at 0.3 eV, the lowest energy that is looked at, so no onset is given. A clear window, in which it stays under 1 just above the plasmon, is looked for only where the plasmon lies under 5 eV.", "At 633 nm, depending on the polarisation, it reflects 49% across c and 51% along c, a contrast of 2 points.", "Between 0.5 and 5 eV, a small sphere of it in water absorbs with its most prominent peak at 2.04 eV, where its cross-section for each volume is 10 μm² per μm³ and ε is 2.2 + 13i for the polarisation that absorbs most. By 5 eV that cross-section has risen further, to 55. The sphere's plasmon needs ε₁ near −3.5 and a small ε₂.", "From 3.35 eV to 3.56 eV, ε₁ is negative for one polarisation and positive for another, and that is the widest of several such stretches. But to count as hyperbolic it has to be larger in size than ε₂ in both, and no such range is 0.05 eV wide. Within that stretch it comes nearest at 3.44 eV, where ε is 1.2 + 16i across c and −1.2 + 17i along c."]}, "run_times": {"this_property": ["r²SCAN single point with independent-particle optics (9 atoms, 539 k-points, 117 bands, k·p interpolation between the k-points): 2.4 min on 4 vCPUs (Intel Xeon)."]}}